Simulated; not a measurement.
{"formula": "Rb2PbSnCl6", "space_group": "P2_1/c", "property": "electric field gradients and quadrupole couplings", "method": {"name": "r²SCAN+rVV10", "program": "dft", "known_error": "In our tests on 74 crystals, 83 quadrupole couplings of various elements lay typically 10% from the measured ones, and within 25% four times in five, though small ones can be far off."}, "notes": ["The gradients are for atoms at rest. Vzz is the tensor's principal value of largest size. A coupling is the size of eQVzz/h, for the isotope's tabulated quadrupole moment Q (Stone, IAEA, INDC(NDS)-0833, 2021). A site's number counts its element's sites in the structure's order.", "Spin–orbit coupling is left out, which can move the gradients at and beside Pb and Sn. In our tests it moved some heavy elements' by next to nothing, and Bi's in Bi₂Se₃ by over half.", "We haven't compared a gradient at Pb with measurement, so the known error doesn't cover it.", "The remaining notes are on the crystal's structure and ground state.", "Without spin–orbit coupling, the gap in r²SCAN+rVV10 of a halide of Tl or Pb is typically about 10% too narrow.", "With spin–orbit coupling a gap in r²SCAN+rVV10 is usually too narrow, so it needn't be nearer the real one than the gap without."], "caution": "Some of these results are doubtful; see the notes after them.", "structure": {"cell": {"a": 7.365, "b": 7.983, "c": 13.099, "beta": 124.07}, "sites": [["Rb", "4e", 0.28, 0.0811, 0.7503], ["Pb", "2a", 0, 0, 0], ["Sn", "2d", 0.5, 0, 0.5], ["Cl", "4e", 0.1502, 0.0271, 0.2529], ["Cl", "4e", 0.2393, 0.6923, 0.0512], ["Cl", "4e", 0.3691, 0.1971, 0.0519]], "relaxed_in": "r²SCAN+rVV10", "starting_structure": "a calculated one from the Alexandria database"}, "values": {"sites": {"Rb": {"Vzz_1e21_V_per_m2": -1.6, "asymmetry": 0.16, "isotope": "87Rb", "quadrupole_coupling_size_MHz": 5.17, "highest_NQR_line_MHz": 2.6}, "Pb": {"Vzz_1e21_V_per_m2": 2.02, "asymmetry": 0.94}, "Sn": {"Vzz_1e21_V_per_m2": 1.02, "asymmetry": 0.75}, "Cl1": {"Vzz_1e21_V_per_m2": 8.34, "asymmetry": 0.23, "Vzz_axis": "at 15° to its shortest bond (to Sn)", "isotope": "35Cl", "quadrupole_coupling_size_MHz": 16.5, "highest_NQR_line_MHz": 8.31}, "Cl2": {"Vzz_1e21_V_per_m2": 8.13, "asymmetry": 0.02, "Vzz_axis": "at 18° to its shortest bond (to Sn)", "isotope": "35Cl", "quadrupole_coupling_size_MHz": 16.1, "highest_NQR_line_MHz": 8.03}, "Cl3": {"Vzz_1e21_V_per_m2": 8.14, "asymmetry": 0.02, "Vzz_axis": "at 14° to its shortest bond (to Sn)", "isotope": "35Cl", "quadrupole_coupling_size_MHz": 16.1, "highest_NQR_line_MHz": 8.04}}}, "ground_state": {"method": "r²SCAN+rVV10", "program": "dft", "energy_above_hull_meV_per_atom": 32, "magnetic_order": "none"}, "notes_on_the_results": {"notes": ["By Löwdin's projections, Cl1's p orbital along the axis of Vzz holds 1.72 electrons, and the two across it 1.93 each on average; Cl2's p orbital along the axis of Vzz holds 1.72 electrons, and the two across it 1.93 each on average; Cl3's p orbital along the axis of Vzz holds 1.72 electrons, and the two across it 1.92 each on average. These counts move charge from anions to cations, so they compare only between sites with like neighbours, and to about 0.03 electron. In our tests such counts followed large changes of a gradient, but not always those of about 10%.", "Where the asymmetry is near 1, Vzz's sign and axis say little."]}, "run_times": {"this_property": ["r²SCAN+rVV10 single point with electric field gradients (20 atoms, 72 k-points): 15 s on 16 vCPUs (Intel Xeon).", "r²SCAN+rVV10 single point (20 atoms, 72 k-points): 26 s on 16 vCPUs (Intel Xeon).", "Together these used 11 vCPU-minutes."]}}